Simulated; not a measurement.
{"series": "On chlorides, heavier halides and chlorinated surfaces, a metal atom takes as many H as its valence", "what_changes": "the surface", "about": "These values are gathered from the members' own records, and the series may have further members that aren't given here. A pair of members is compared in the methods that have both. The methods disagree on it if two put it in opposite orders, each by more than any stated margin, and it's otherwise too close to tell if one is within that margin. Signs are counted likewise. A percentage is null where the mean size is within the margin. Agreement between methods doesn't show that they're right.", "quantities": [{"quantity": "the energy to take up the last ligand from its acid, in eV"}, {"quantity": "the energy for the atom to leave with its ligands, in eV"}, {"quantity": "the energy of the whole removal from this site, in eV"}, {"quantity": "the energy of the whole removal from the bulk crystal, in eV", "methods_and_checks": ["A model of a step in thermal atomic layer etching. Materials and reagents are varied systematically, so this pair needn't be a known or workable etch. Each value is the energy of its equation's right side less the left, so a large positive one is a very unfavourable step. What isn't in square brackets is a gas. Each gas is the one written molecule, though some would condense or form dimers, as those of Al and Ga do strongly. Plane-wave PAW DFT, with no zero-point terms. Learned potentials proposed the structures, r²SCAN+rVV10 converged them, and any other method is a single point on those. RPBE has no dispersion term, so can put a state that dispersion binds, as it does a large adsorbed molecule, far too high. This sort missed our check against the temperatures at which chlorosilanes and TiCl₄ begin to etch fluoride powders, which tests only an order. Over 17 cases, the energy of an atom's whole removal from one flat face in r²SCAN+rVV10 put 28 of 38 like pairs (74%) in the measured order, where the mark was 75% and chance gives 50%. Those cases rest on seven slabs, and no other ligand or sort of surface was tested. With two or more ligands on the atom, one search alone can miss a far lower form. "], "members": [{"member": "CoCl₂(10-14)", "note": "[Co's share of the crystal] + 2 H₂ → CoH₂ + 2 HCl. It doesn't depend on the face. Its own record lists a doubt.", "r²SCAN+rVV10": 5.67, "HSE06-D3(BJ)": 5.49, "rev-vdW-DF2": 5.15, "RPBE": 3.83, "ωB97M-V": 5.55}, {"member": "CoCl₂(10-14) with one added CoCl₂ unit", "note": "[Co's share of the crystal] + 2 H₂ → CoH₂ + 2 HCl. It doesn't depend on the face. Its own record lists a doubt.", "r²SCAN+rVV10": 5.67, "HSE06-D3(BJ)": 5.49, "rev-vdW-DF2": 5.15, "RPBE": 3.83, "ωB97M-V": 5.55}, {"member": "CuCl(110)", "note": "[Cu's share of the crystal] + H₂ → CuH + HCl. It doesn't depend on the face. Its own record lists a doubt.", "r²SCAN+rVV10": 3.69, "HSE06-D3(BJ)": 3.6, "rev-vdW-DF2": 3.11, "RPBE": 2.21, "ωB97M-V": 3.4}, {"member": "CuCl₂(001)", "note": "[Cu's share of the crystal] + 2 H₂ → CuH₂ + 2 HCl. It doesn't depend on the face. Its own record lists a doubt.", "r²SCAN+rVV10": 4.55, "HSE06-D3(BJ)": 4.41, "rev-vdW-DF2": 3.94, "RPBE": 2.78}, {"member": "LaCl₃(10-10)", "note": "[La's share of the crystal] + 3 H₂ → LaH₃ + 3 HCl. It doesn't depend on the face.", "r²SCAN+rVV10": 11.02, "HSE06-D3(BJ)": 10.83, "rev-vdW-DF2": 10.51, "RPBE": 8.54, "ωB97M-V": 11.01}, {"member": "MgCl₂(10-14)", "note": "[Mg's share of the crystal] + 2 H₂ → MgH₂ + 2 HCl. It doesn't depend on the face.", "r²SCAN+rVV10": 6.61, "HSE06-D3(BJ)": 6.47, "rev-vdW-DF2": 6.05, "RPBE": 5.11, "ωB97M-V": 6.39}, {"member": "MnCl₂(10-14)", "note": "[Mn's share of the crystal] + 2 H₂ → MnH₂ + 2 HCl. It doesn't depend on the face.", "r²SCAN+rVV10": 6.01, "HSE06-D3(BJ)": 5.88, "rev-vdW-DF2": 5.57, "RPBE": 4.37, "ωB97M-V": 5.91}, {"member": "NiCl₂(10-14)", "note": "[Ni's share of the crystal] + 2 H₂ → NiH₂ + 2 HCl. In r²SCAN+rVV10 another spin of NiH₂ lies within 0.3 eV, which the other methods didn't calculate and may prefer. It doesn't depend on the face. Its own record lists a doubt.", "r²SCAN+rVV10": 5.7, "HSE06-D3(BJ)": 5.43, "rev-vdW-DF2": 5.07, "RPBE": 3.73, "ωB97M-V": 5.45}, {"member": "NiCl₂(10-14) with one added NiCl₂ unit", "note": "[Ni's share of the crystal] + 2 H₂ → NiH₂ + 2 HCl. In r²SCAN+rVV10 another spin of NiH₂ lies within 0.3 eV, which the other methods didn't calculate and may prefer. It doesn't depend on the face. Its own record lists a doubt.", "r²SCAN+rVV10": 5.7, "HSE06-D3(BJ)": 5.43, "rev-vdW-DF2": 5.07, "RPBE": 3.73, "ωB97M-V": 5.45}, {"member": "α-PdCl₂(110)", "note": "[Pd's share of the crystal] + 2 H₂ → PdH₂ + 2 HCl. It doesn't depend on the face.", "r²SCAN+rVV10": 3.41, "HSE06-D3(BJ)": 3.16, "rev-vdW-DF2": 3.05, "RPBE": 1.67}], "agreement": {"margin": 0.03, "all methods but RPBE": {"on_each_member's_sign": {"agree": 10, "disagree": 0}, "on_each_pair's_order": {"agree": 39, "disagree": 0, "too_close_to_tell": 6}}, "all methods": {"on_each_member's_sign": {"agree": 10, "disagree": 0}, "on_each_pair's_order": {"agree": 39, "disagree": 0, "too_close_to_tell": 6}}, "HSE06-D3(BJ) against r²SCAN+rVV10": {"on_each_member's_sign": {"agree": 10, "disagree": 0}, "on_each_pair's_order": {"agree": 39, "disagree": 0, "too_close_to_tell": 6}, "mean_difference": -0.184, "mean_absolute_difference_as_percent_of_the_mean_size": 3.2, "mean_absolute_difference_in_changes_between_members_as_percent_of_their_mean_size": 3.4}, "rev-vdW-DF2 against r²SCAN+rVV10": {"on_each_member's_sign": {"agree": 10, "disagree": 0}, "on_each_pair's_order": {"agree": 39, "disagree": 0, "too_close_to_tell": 6}, "mean_difference": -0.536, "mean_absolute_difference_as_percent_of_the_mean_size": 9.2, "mean_absolute_difference_in_changes_between_members_as_percent_of_their_mean_size": 4.6}, "ωB97M-V against r²SCAN+rVV10": {"on_each_member's_sign": {"agree": 8, "disagree": 0}, "on_each_pair's_order": {"agree": 22, "disagree": 0, "too_close_to_tell": 6}, "mean_difference": -0.17, "mean_absolute_difference_as_percent_of_the_mean_size": 2.7, "mean_absolute_difference_in_changes_between_members_as_percent_of_their_mean_size": 5.6}, "RPBE against r²SCAN+rVV10": {"on_each_member's_sign": {"agree": 10, "disagree": 0}, "on_each_pair's_order": {"agree": 39, "disagree": 0, "too_close_to_tell": 6}, "mean_difference": -1.82, "mean_absolute_difference_as_percent_of_the_mean_size": 31.4, "mean_absolute_difference_in_changes_between_members_as_percent_of_their_mean_size": 14.9}}}]}